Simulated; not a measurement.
{"formula": "Sc5InGa2", "space_group": "I4/mcm", "property": "orbital make-up of the electronic states", "method": {"name": "r²SCAN, with Löwdin's projections of the states", "program": "our DFT code", "known_error": "In our tests on 61 crystals, our DFT code and VASP agreed within 0.05 eV on a centre and 1 point on a share nine times in ten, but another choice of orbitals often changes a share by 10 to 60% of itself, and typically moves a centre by 0.1 eV, or by 0.3 for an early metal's d and 0.7 for a metal's p."}, "notes": ["Our DFT code projects the states on free atoms' orbitals, made orthogonal by Löwdin's method, and our own script averages over energy, so counts and shares are approximate.", "A shell's centre is the mean energy of the middle 80% of its filled states, over all its element's atoms, and its marks are the means around their 10% and 90% points. Its count includes its share of the bonds, so a formally empty shell has one too.", "Energies are from the Fermi level, and states are counted down to −17 eV. A shell may have gaps between its marks, so its centre is a mean and needn't be a level. Weight in a distant band can pull a mark far out, and the centre too.", "Densities of states are of both spins, and are converged to about 5%, except beside narrow peaks and in dips. Those at the Fermi level are averaged over about 0.1 eV, so beside a steep edge they take in its tail.", "The rest of the states lies in shells that aren't named, such as most elements' outer s, or in no orbital, as between the atoms. Most metals' empty p shells aren't projected on, so their neighbours' counts and shares take in part of that weight.", "The d shell of Sc is wide enough to take in part of the neighbours' states, so its weight in the filled states and at the Fermi level can be too high.", "These states are calculated without spin–orbit coupling, which would split In 5p."], "caution": "The crystal's structure or ground state is in some doubt; see the notes after the results.", "values": {"filled_shells": {"Sc 3d": {"electrons_per_atom": 1.7, "centre_eV": -1.33, "lower_mark_eV": -4.4, "upper_mark_eV": -0.3}, "In 5s": {"electrons_per_atom": 1.3, "centre_eV": -5.88, "lower_mark_eV": -6.4, "upper_mark_eV": -3.7}, "In 5p": {"electrons_per_atom": 3.0, "centre_eV": -1.7, "lower_mark_eV": -3.4, "upper_mark_eV": -0.6}, "Ga 4s": {"electrons_per_atom": 1.2, "centre_eV": -6.49, "lower_mark_eV": -8.1, "upper_mark_eV": -3.7}, "Ga 4p": {"electrons_per_atom": 2.8, "centre_eV": -1.97, "lower_mark_eV": -4.9, "upper_mark_eV": -0.7}}, "states_at_the_fermi_level_per_eV_per_atom": 0.56, "mean_states_per_eV_per_atom_in_ranges_from_the_fermi_level": {"−1.5 to 0 eV": 0.84, "−0.3 to 0 eV": 0.47, "0 to 0.3 eV": 0.86, "0 to 1.5 eV": 0.99}, "shares_at_the_fermi_level_percent": {"Sc 3d": 81, "Ga 4p": 8, "In 5p": 2, "Ga 4s": 1, "the rest": 8}, "states_at_the_fermi_level_per_eV_per_atom_of_its_element": {"Sc 3d": 0.73, "In 5s": 0.005, "In 5p": 0.082, "Ga 4s": 0.016, "Ga 4p": 0.19}}, "structure": {"cell": {"a": 7.28, "c": 13.215}, "sites": [["Sc", "4c", 0, 0, 0], ["Sc", "16l", 0.1656, 0.6656, 0.1424], ["In", "4a", 0, 0, 0.25], ["Ga", "8h", 0.3716, 0.8716, 0]], "relaxed_in": "r²SCAN", "starting_structure": "a calculated one from the Alexandria database"}, "ground_state": {"method": "r²SCAN", "program": "our DFT code", "energy_above_hull_meV_per_atom": 12, "magnetic_order": "ferromagnetic", "kind_of_order_is_decided_in_this_method": false}, "notes_on_the_results": {"notes": ["Within 1.5 eV of the Fermi level the density of states, per eV and atom and averaged over about 0.1 eV, is highest (1.78) at +0.50 eV. It stays above half of that from +0.18 to +0.93 eV. Within 1.5 eV of the Fermi level it is lowest (0.38) at +1.40 eV.", "The remaining notes are on the crystal's structure and ground state.", "The magnetic order is undecided, since the lowest states are too close to rank with confidence. DFT often gives a metal weak moments that the real one lacks, so this one's may not be real."]}, "run_times": {"this_property": ["Our DFT code, r²SCAN single point with density of states (16 atoms, 6×6×6 k-mesh, 11×11×11 k-mesh for the density of states, spin-polarised): 91 s on 16 vCPUs (AMD EPYC)."]}}